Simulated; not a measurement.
{"formula": "Th2N2Se", "space_group": "P6_3/mmc", "property": "band gap", "method": {"name": "HSE06, without phonons or spin–orbit coupling, but for the values that name the coupling", "program": "dft", "known_error": "In our tests on 150 semiconductors to which it gave 1 to 4 eV, HSE06 missed the measured gap by 0.3 eV on average, and was up to about 1 eV too narrow in ionic ones."}, "notes": ["The change that spin–orbit coupling makes to the gap is from HSE06 made self-consistent with it.", "In our tests on 16 gaps under 4 eV, HSE06 with the coupling was 0.2 eV narrower than measured on average, and it can be 1 eV narrower in an ionic crystal."], "structure": {"cell": {"a": 4.032, "c": 14.525}, "sites": [["Th", "4f", "1/3", "2/3", 0.1009], ["N", "4f", "1/3", "2/3", 0.5629], ["Se", "2b", 0, 0, 0.25]], "relaxed_in": "r²SCAN", "starting_structure": "a calculated one from the Alexandria database"}, "values": {"band_gap_eV": 2.32, "gap_type": "indirect", "valence_top_at": "K", "conduction_bottom_at": "Γ", "least_direct_gap_eV": 2.43, "least_direct_gap_at": "Γ", "band_gap_with_spin_orbit_eV": 2.18, "least_direct_gap_with_spin_orbit_eV": 2.4}, "ground_state": {"method": "r²SCAN", "program": "dft", "energy_above_hull_meV_per_atom": 13, "band_gap_eV": 1.66, "band_gap_with_spin_orbit_eV": 1.54, "magnetic_order": "none"}, "notes_on_the_results": {"notes": ["The remaining notes are on the crystal's structure and ground state.", "The crystal lies 13 meV per atom above another structure of this formula, one from the Materials Project in space group P-3m1."]}, "run_times": {"this_property": ["HSE06 single point (10 atoms, 72 k-points): 24 s on 16 vCPUs (Intel Xeon).", "HSE06 single point with band energies (10 atoms, 32 k-points, bands at 1 k-point): 21 s on 16 vCPUs (Intel Xeon).", "HSE06+SOC single point with band energies (10 atoms, 32 k-points, bands at 1 k-point): 1.7 min on 16 vCPUs (Intel Xeon).", "Together these used 39 vCPU-minutes."]}}